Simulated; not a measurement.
{"formula": "Os", "space_group": "P6_3/mmc", "property": "relaxed structure and ground state", "method": {"name": "HSEsol", "program": "dft", "in_general": "The crystal is relaxed with density functional theory in a plane-wave PAW code, using HSEsol, a hybrid of PBEsol with a quarter of exact exchange at short range, with spin. DFT starts from a learned potential's guess (PET-MAD or PET-OMat) where that lies near the starting structure, and from the starting structure too where the guess goes far. A few collinear magnetic orders are tried wherever a moment survives, and the relaxation keeps the starting symmetry unless such an order lowers it. All this is at 0 K, for perfectly ordered crystals, without zero-point energy, spin–orbit coupling, a Hubbard U or long-range dispersion forces. Here r²SCAN relaxes each crystal first and searches its magnetic orders. HSEsol then relaxes it again on a coarser k-mesh, and its energy is corrected to the usual mesh by the change that r²SCAN shows between the two. In HSE06, where we tested it, that leaves an error of about 2 meV per atom in an insulator, and up to 20 in a metal. Where both functionals give a crystal no moments and a gap of over 0.15 eV, and r²SCAN shows that the coarser mesh displaces its structure, that is corrected in the same way.", "caveats": ["HSEsol keeps HSE06's screening length, which HSE06's authors chose partly by its agreement with 13 solids' measured band gaps."]}, "notes": ["HSEsol began from r²SCAN's result, and ran on a coarser k-mesh. Its energy is corrected to the usual mesh by the change that r²SCAN shows between the two, which in a metal leaves it uncertain by 5 to 20 meV per atom."], "structure": {"cell": {"a": 2.714, "c": 4.264}, "sites": [["Os", "2c", "1/3", "2/3", 0.25]], "relaxed_in": "HSEsol", "starting_structure": "a measured one from the Crystallography Open Database", "before_relaxation": {"space_group": "P6_3/mmc", "cell": {"a": 2.734, "c": 4.32}, "sites": [["Os", "2c", "1/3", "2/3", 0.25]]}}, "values": {"volume_Å3_per_atom": 13.6, "density_g_per_cm3": 23.23, "formation_energy_eV_per_atom": 0.0, "band_gap_eV": 0.0, "magnetic_order": "none"}, "measured": ["Measured at an unlisted temperature: a = 2.734 Å and c = 4.320 Å (Zapiski Vserossijskogo Mineralogicheskogo Obshchestva 127, 41, 1998; COD 9017843). The relaxed volume is 2.7% smaller."], "notes_on_the_results": {"notes": ["Relaxed Os: space group P6_3/mmc, 2 atoms in the primitive cell, 13.60 Å³ per atom, 23.23 g/cm³", "Neighbours: Os has 12 Os (6 at 2.65 and 6 at 2.71 Å) [anticuboctahedron].", "Formation energy: 0.000 eV per atom, from hcp Os (space group P6_3/mmc).", "Magnetism: no moments. No lower state with moments came from a search in r²SCAN, or from a start with high spins in HSEsol.", "r²SCAN had relaxed the crystal to 14.01 Å³ per atom.", "Band gap (HSEsol): none, so it is a metal."]}, "run_times": {"this_calculation": ["r²SCAN single point, 5 runs (2 atoms): from 2 s (1,764 k-points) to 16 s (2,250 k-points, spin-polarised, light settings) on 4 vCPUs (Intel Xeon), summing to 34 s.", "r²SCAN relaxation, 2 runs (2 atoms, 4 steps): 20 s (3,888 k-points) and 33 s (8,640 k-points) on 4 vCPUs (Intel Xeon).", "HSEsol single point, 3 runs (2 atoms, 1,764 k-points): from 31 s to 91 s (spin-polarised) on 16 vCPUs (AMD EPYC), summing to 2.9 min.", "HSEsol relaxation (2 atoms, 1,764 k-points, 5 steps): 4.1 min on 16 vCPUs (Intel Xeon).", "Together these used 2.0 vCPU-hours."]}}